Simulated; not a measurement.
{"material": "amorphous Ge₂₈As₁₀Se₅₃S₉", "family": "infrared chalcogenide glasses", "design": {"base": "Se", "second": "As", "second_percent": 10, "third": "S", "third_percent": 9, "fourth": "Ge", "fourth_percent": 28}, "nominal_atomic_percent": {"As": 10.0, "Ge": 28.0, "S": 9.0, "Se": 53.0}, "method": "One cell of this glass, which learned potentials quenched from the melt and DFT then relaxed. One cell's values scatter about the glass's. The melts were cooled under a load, which was chosen to bring six trial glasses near their measured densities. So fast a quench leaves more disorder than a real glass has, and the composition may really crystallise or unmix. VASP then calculated the cells in r²SCAN+rVV10 at one k-point, without spin. A cell counts as relaxed if no force is over 0.15 eV/Å. A learned potential proposes how the ions follow a strain or a field, and directions in which it slides are pinned. That can leave one cell's modulus a fifth too high. The moduli are Voigt's averages, an upper bound. Neighbours are counted within 0.4 Å of the sum of their covalent radii but not across four-membered rings, and their means are over the atoms. The mean bond length averages each kind of bond's median. The formation energy is from the elements' crystals and molecules, whose runs had their own cutoff and k-meshes, with no correction. The electrons' responses are plain r²SCAN's. The spectrum is of independent electrons on a finer mesh, with the empty bands raised by HSE06's shift. Tauc's line is fitted where α is 100,000 to 400,000 per cm. The index is at 1550 nm, from that spectrum alone. The index leaves out the defects' absorption, below the Tauc gap or under 0.25 eV in r²SCAN. A nearly gapless cell's index can be a fifth from the others'.", "check_against_measurements": {"summary": "Against measurements on chalcogenide films and glasses, this method's mean error, and its root-mean-square error in a change, were: density 3% low and 4% (32 cases, and 1 with no value); Young's modulus 14% low and 20% (32 cases); index 7% high and 11% (18 cases); dielectric constant κ 4% high and 24% (8 cases, and 2 with no value); Tauc gap 22% low and 29% (27 cases). Over amorphous materials of all sorts, they were 1% high and 2% for 50 bond lengths, and 1% high and 13% for 53 coordination numbers. Between like materials the Tauc gap did no better than predicting no change. There were too few cases to judge dielectric constant κ. No formation energy or thermal conductivity was compared.", "properties": {"density": {"bar": "met", "least_change_taken_as_resolved": "10%"}, "Young's modulus": {"bar": "missed, with an error in a change of 20%, against a bar of 13% and 44% for predicting no change", "least_change_taken_as_resolved": "22%"}, "refractive index": {"bar": "missed, with an error in a change of 11%, against a bar of 3.5% and 22% for predicting no change", "least_change_taken_as_resolved": "13%"}, "mean bond length": {"bar": "missed, with an error in a change of 2.7% among films, against a bar of 2% and 22% for predicting no change", "least_change_taken_as_resolved": "4%"}, "mean coordination number": {"bar": "missed, with an error in a change of 13% (15% among films), against a bar of 10% and 69% for predicting no change", "least_change_taken_as_resolved": "17%"}}, "failed": {"Tauc gap, between like materials": "an error in a change of 29%, against a bar of 9% and 24% for predicting no change"}}, "atoms_in_the_cell": {"As": 10, "Ge": 28, "S": 9, "Se": 53}, "density_g_per_cm3": 4.244, "youngs_modulus_gpa": 21.555, "mean_coordination": 2.64, "mean_bond_length_angstrom": 2.373, "formation_energy_ev_per_atom": -0.178, "bulk_modulus_gpa": 16.377, "shear_modulus_gpa": 8.416, "failures": [], "structure_from_the_learned_potential": {"cubic_cell_side_angstrom": 14.157, "positions_angstrom": {"As": [[12.885, 13.222, 13.095], [2.602, 5.229, 4.607], [10.326, 8.69, 6.405], [9.958, 3.568, 8.773], [10.82, 1.776, 4.466], [8.958, 10.708, 9.413], [4.624, 5.122, 8.205], [8.771, 2.596, 5.583], [8.949, 9.387, 4.462], [5.216, 3.724, 10.155]], "Ge": [[3.898, 13.863, 11.254], [3.405, 10.358, 11.337], [6.34, 10.002, 7.071], [11.258, 9.598, 12.009], [2.235, 7.21, 11.766], [0.361, 4.091, 4.608], [0.243, 6.309, 1.89], [12.544, 10.162, 8.688], [5.878, 10.645, 0.333], [1.404, 12.146, 3.821], [2.781, 1.609, 8.319], [2.604, 12.053, 0.227], [12.363, 4.928, 13.748], [7.243, 4.796, 11.038], [5.109, 3.146, 1.255], [7.622, 1.258, 2.953], [13.805, 9.857, 5.412], [6.198, 1.685, 9.292], [11.993, 8.607, 0.074], [13.801, 1.455, 6.135], [6.606, 6.818, 5.757], [4.308, 0.072, 2.814], [13.773, 5.897, 10.555], [3.284, 8.498, 5.561], [11.128, 1.634, 13.339], [8.787, 10.127, 0.304], [4.918, 5.727, 13.609], [11.634, 11.975, 11.431]], "S": [[12.207, 4.587, 11.566], [3.614, 13.829, 13.509], [6.966, 11.479, 8.689], [2.342, 6.322, 2.653], [3.24, 8.468, 10.196], [1.967, 6.829, 6.213], [6.996, 7.964, 7.666], [0.37, 5.093, 0.041], [7.252, 10.676, 5.153]], "Se": [[4.034, 3.546, 13.316], [6.094, 5.327, 1.473], [1.881, 5.088, 10.821], [9.544, 12.743, 10.475], [1.587, 10.594, 12.843], [13.003, 1.185, 11.956], [8.187, 3.535, 3.429], [8.8, 5.563, 9.449], [10.83, 10.213, 1.441], [1.659, 9.589, 4.017], [6.218, 0.076, 4.376], [9.664, 0.035, 3.262], [0.978, 0.197, 7.63], [13.594, 3.731, 6.765], [8.201, 3.821, 12.978], [13.354, 12.01, 9.821], [11.473, 8.403, 9.919], [3.283, 7.445, 13.874], [13.405, 12.124, 4.849], [4.856, 0.724, 7.567], [2.608, 3.886, 7.609], [7.052, 8.781, 1.224], [14.02, 8.626, 1.35], [8.452, 6.989, 4.285], [5.051, 7.797, 4.204], [10.848, 6.572, 0.412], [3.08, 13.3, 4.848], [14.148, 7.941, 11.763], [8.468, 1.589, 8.545], [9.287, 2.04, 11.876], [12.886, 6.134, 8.454], [5.609, 10.669, 12.142], [11.636, 0.478, 6.341], [0.384, 9.5, 7.612], [4.028, 10.89, 1.73], [3.95, 10.178, 7.108], [3.259, 12.116, 9.766], [3.673, 2.551, 2.975], [0.468, 1.794, 3.923], [12.879, 5.324, 3.402], [2.484, 1.516, 10.693], [0.756, 12.651, 1.585], [8.938, 9.234, 12.246], [6.074, 4.588, 6.328], [6.24, 6.741, 11.912], [6.685, 1.373, 0.789], [6.214, 0.208, 11.183], [10.789, 10.96, 7.187], [7.677, 12.218, 0.416], [11.012, 13.725, 0.35], [11.428, 3.18, 0.896], [12.119, 8.333, 4.782], [10.011, 4.415, 6.489]]}}, "structure_relaxed_by_dft": {"cubic_cell_side_angstrom": 14.16, "positions_angstrom": {"As": [[12.913, 13.172, 13.152], [2.746, 5.071, 4.418], [10.203, 8.804, 6.329], [10.522, 4.256, 8.782], [10.741, 1.973, 4.7], [8.885, 10.842, 9.285], [4.762, 5.063, 8.258], [8.718, 2.856, 5.876], [8.855, 9.565, 4.383], [5.422, 3.543, 10.061]], "Ge": [[3.989, 13.814, 11.265], [3.371, 10.284, 11.33], [6.271, 10.095, 7.012], [11.248, 9.701, 12.079], [2.082, 7.131, 11.662], [0.503, 3.933, 4.448], [0.301, 6.27, 1.848], [12.496, 10.182, 8.682], [5.866, 10.583, 0.333], [1.487, 12.073, 3.864], [2.863, 1.538, 8.349], [2.597, 11.992, 0.224], [12.223, 4.88, 13.906], [7.376, 4.746, 10.934], [5.058, 3.177, 1.236], [7.663, 1.515, 3.064], [13.75, 9.768, 5.416], [6.398, 1.48, 9.19], [11.98, 8.605, 0.089], [13.854, 1.403, 6.097], [6.624, 6.935, 5.696], [4.476, 0.095, 2.92], [13.512, 5.745, 10.673], [3.263, 8.442, 5.577], [11.107, 1.602, 13.516], [8.791, 10.174, 0.379], [4.891, 5.675, 13.509], [11.631, 12.048, 11.409]], "S": [[12.031, 4.417, 11.726], [3.755, 13.709, 13.538], [6.948, 11.676, 8.517], [2.448, 6.225, 2.514], [3.107, 8.417, 10.129], [2.038, 6.698, 6.143], [7.058, 8.095, 7.599], [0.264, 5.032, 14.159], [7.074, 10.756, 5.03]], "Se": [[4.017, 3.492, 13.269], [6.029, 5.365, 1.421], [1.637, 5.017, 10.688], [9.572, 12.84, 10.364], [1.528, 10.616, 12.793], [13.085, 1.226, 12.235], [8.279, 3.765, 3.553], [8.951, 5.919, 9.607], [10.854, 10.222, 1.489], [1.598, 9.5, 4.036], [6.229, 0.536, 4.621], [9.687, 0.266, 3.284], [1.006, 0.199, 7.653], [13.862, 3.683, 6.652], [8.241, 3.792, 12.923], [13.378, 12.01, 9.794], [11.251, 8.602, 9.95], [3.183, 7.355, 13.745], [13.505, 12.082, 4.978], [4.828, 0.433, 7.686], [2.799, 3.8, 7.562], [7.079, 8.771, 1.28], [14.051, 8.576, 1.282], [8.438, 7.139, 4.17], [5.037, 7.892, 4.162], [10.762, 6.61, 0.43], [3.214, 13.177, 4.881], [13.983, 7.892, 11.623], [8.587, 1.419, 8.499], [9.364, 1.957, 11.925], [12.452, 5.823, 8.561], [5.588, 10.529, 12.139], [11.65, 0.583, 6.465], [0.174, 9.12, 7.614], [3.981, 10.745, 1.698], [3.869, 10.106, 7.168], [3.357, 12.049, 9.763], [3.482, 2.515, 2.822], [0.387, 1.625, 3.807], [13.018, 5.338, 3.447], [2.538, 1.45, 10.72], [0.773, 12.589, 1.634], [8.931, 9.29, 12.337], [6.122, 4.698, 6.256], [6.193, 6.643, 11.78], [6.74, 1.483, 0.884], [6.292, 0.177, 11.234], [10.802, 11.047, 7.143], [7.612, 12.228, 0.465], [11.105, 13.672, 0.491], [11.26, 3.191, 1.081], [11.97, 8.398, 4.667], [10.171, 4.722, 6.439]]}}, "run_times": ["melt and quench on a learned NEP in LAMMPS, and an anneal on PET-MAD-S 1.6, 6 runs (100 atoms): 958 to 1,027 s each on 4 vCPUs (AMD EPYC).", "r²SCAN+rVV10 relaxation in VASP, 6 runs (100 atoms): 809 to 1,643 s each on 16 vCPUs (AMD EPYC).", "r²SCAN response to a field in VASP, 4 runs (100 atoms): 1,312 to 2,097 s each on 16 vCPUs (AMD EPYC, Intel Xeon).", "r²SCAN+rVV10 force constants in VASP, 4 runs (100 atoms): 460 to 775 s each on 16 vCPUs (AMD EPYC, Intel Xeon).", "r²SCAN+rVV10 elastic constants in VASP, 6 runs (100 atoms): 774 to 3,764 s each on 16 vCPUs (AMD EPYC, Intel Xeon).", "HSE06 levels in VASP, 4 runs (100 atoms): 168 to 296 s each on 16 vCPUs (AMD EPYC).", "r²SCAN optical spectrum in VASP, 4 runs (100 atoms): 418 to 933 s each on 16 vCPUs (AMD EPYC, Intel Xeon)."]}